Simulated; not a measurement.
{"formula": "PtAu2Al6", "space_group": "Immm", "property": "Bader charges", "method": {"name": "r²SCAN, with Bader's analysis of the density", "program": "our DFT code", "known_error": "In our tests on over 100 crystals, our DFT code's and VASP's mean charges of an element differed by 0.01 e in the median, and by about 0.3 e at most, in perchlorates, where our DFT code's match a calculation with all the electrons."}, "notes": ["A Bader charge is not an oxidation state: in a salt it's usually smaller, and in an alloy it also counts how the atoms share the space.", "Our own script averages the atoms' charges, and gives any maximum of the density on a bond between two like atoms of a non-metal or metalloid to those atoms.", "Electrons between the atoms, as in an electride, count as an atom's unless the density has a maximum there.", "The values leave out spin–orbit coupling."], "values": {"mean_charges_e": {"Pt": -4.29, "Au": -3.53, "Al": 1.89}, "mean_basin_volumes_Å3": {"Pt": 39.5, "Au": 37.5, "Al": 7.6}}, "structure": {"cell": {"a": 4.23, "b": 5.969, "c": 12.698}, "sites": [["Pt", "2a", 0, 0, 0], ["Au", "4i", 0, 0, 0.3333], ["Al", "4h", 0, 0.2594, 0.5], ["Al", "8l", 0, 0.2454, 0.1631]], "relaxed_in": "r²SCAN", "starting_structure": "a calculated one from the Alexandria database"}, "ground_state": {"method": "r²SCAN", "program": "our DFT code", "energy_above_hull_meV_per_atom": 0, "magnetic_order": "none"}, "run_times": {"this_property": ["Our DFT code, r²SCAN single point with Bader charges (9 atoms, 540 k-points): 25 s on 4 vCPUs (AMD EPYC)."]}}